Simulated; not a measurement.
{"formula": "LaRu2Zn2C", "space_group": "P4/mmm", "property": "plasma frequency and Fermi velocity", "method": {"name": "r²SCAN", "program": "The DFT code and BoltzTraP2 26.3.1", "known_error": "In our tests on 28 metals, its plasma frequencies missed the measured ones by 13% in the median and were mostly too high, most of all in the magnets Fe and FeSn, at 1.7 and 2.6 times the measured."}, "notes": ["BoltzTraP2 interpolated the bands from 205 irreducible k-points. The sums over the Fermi surface are at 300 K, without spin–orbit coupling. The plasma frequency is Drude's, unscreened. All electrons are taken to have one mean free path λ, which isn't calculated. Correlations that make electrons heavier are left out."], "structure": {"cell": {"a": 4.111, "c": 5.609}, "sites": [["La", "1a", 0, 0, 0], ["Ru", "2e", 0, 0.5, 0.5], ["Zn", "2h", 0.5, 0.5, 0.2245], ["C", "1b", 0, 0, 0.5]], "relaxed_in": "r²SCAN", "starting_structure": "a calculated one from the Alexandria database"}, "values": {"plasma_frequency_eV": 3.85, "rms_fermi_velocity_1e5_m_per_s": 4.39, "resistivity_times_mean_free_path_1e-16_ohm_m2": 15.4, "lowest_plasma_frequency_eV": 3.09, "highest_plasma_frequency_eV": 4.17, "resistivity_times_mean_free_path_along_best_axis_1e-16_ohm_m2": 12.8, "resistivity_times_mean_free_path_along_worst_axis_1e-16_ohm_m2": 25.9}, "ground_state": {"method": "r²SCAN", "program": "dft", "energy_above_hull_meV_per_atom": 0, "magnetic_order": "none"}, "notes_on_the_results": {"notes": ["The plasma frequency is 4.17 eV in the ab plane and 3.09 along c, with a root mean square of 3.85. On their own k-mesh, these sums have 0.46 states per eV and atom at the Fermi level.", "The resistivity times λ is 12.8 × 10⁻¹⁶ Ω m² in the ab plane and 25.9 along c, with a harmonic mean of 15.4."]}, "run_times": {"this_property": ["r²SCAN single point with band energies, 3 runs (6 atoms, 490 k-points): from 12 s (bands at 90 k-points) to 19 s (bands at 320 k-points) on 4 vCPUs (AMD EPYC), summing to 43 s.", "BoltzTraP2, band interpolation and Boltzmann transport, 2 runs (6 atoms, 4 bands): 4 s (205 irreducible k-points) and 5 s (90 irreducible k-points) on 4 vCPUs (AMD EPYC).", "Together these used 3.5 vCPU-minutes."]}}